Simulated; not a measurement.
{"formula": "Mn2FeSn", "space_group": "Imm2", "property": "relaxed structure and formation energy", "method": {"name": "r²SCAN", "program": "dft", "known_error": "On magnetic metals in our tests, it missed measured formation enthalpies by 0.08 eV per atom and volumes by 2% on average. Its competing phases and elements may have used any of our builds. Put on one zero, their energies agreed within 0.13 meV per atom in nine of ten, but about one magnetic run in fifty ended in another state."}, "notes": ["A learned potential took the relaxation's first steps, and DFT finished it. No distortion of lower symmetry was looked for, except any that an order of spins or orbitals brings, so the crystal may be unstable against one.", "The values with spin–orbit coupling rest on a further run, with no atom moved and the spins started along c. All the others leave it out.", "The hull is built from a list of measured and predicted phases of these elements, in the same method. Most of those were relaxed by a learned potential and then loosely by DFT, which in a few left the potential's cell as it was.", "In our tests the cohesive energies of 22 transition metals missed by 0.4 eV per atom on average, and a compound carries its elements' errors in proportion.", "The states at the Fermi level are averaged over about 0.1 eV.", "A label such as Mn1 counts that element's sites, in the structure's order.", "Our list of phases has no other structure of this formula, so none was compared.", "r²SCAN puts the magnetic metals Cr, Fe and Co too low in energy beside many of their compounds, so one that has been made can seem unstable, most of all where that element is among its competing phases. In our tests, the formation energies of CoSb, Co₂P, Zr₂Co, HfCo₂, FeGe, FeSi and Cr₃Si lay about 0.1 to 0.2 eV per atom above measured ones, but those of Pt's alloys with Cr or Fe (CrPt₃, FePt, FePt₃ and Fe₃Pt) lay about as far below. r²SCAN puts grey tin, the reference for Sn, about 0.1 eV per atom too far below white tin, the metal (against the real difference in Mehl et al., arXiv:2010.07168). So a metal's formation energy can be about 0.1 eV too high for each Sn atom, as our fit to measured intermetallics also finds, with a wide scatter. That changes its energy above the hull only where elemental Sn is a competing phase.", "r²SCAN can give a metal moments that are too large, or that the real one lacks, and can choose the wrong order.", "r²SCAN's large moments on Mn made several metals' volumes over 5% too large in our tests."], "structure": {"cell": {"a": 3.843, "b": 4.097, "c": 7.793}, "sites": [["Mn", "2a", 0, 0, 0], ["Mn", "2b", 0, 0.5, 0.2537], ["Fe", "2a", 0, 0, 0.5073], ["Sn", "2b", 0, 0.5, 0.7519]], "relaxed_in": "r²SCAN", "before_relaxation": {"source": "a calculated one from the Alexandria database", "space_group": "F-43m", "cell": {"a": 6.029}, "sites": [["Mn", "4a", 0, 0, 0], ["Mn", "4c", 0.25, 0.25, 0.25], ["Fe", "4b", 0.5, 0.5, 0.5], ["Sn", "4d", 0.75, 0.75, 0.75]]}}, "values": {"formation_energy_eV_per_atom": 0.013, "energy_above_hull_meV_per_atom": 58, "cohesive_energy_eV_per_atom": 3.58, "band_gap_eV": 0.0, "states_at_fermi_level_per_eV_per_atom": 0.49, "unenhanced_sommerfeld_coefficient_mJ_per_K2_per_mol_of_atoms": 1.15, "density_g_per_cm3": 7.7, "volume_Å3_per_atom": 15.34, "magnetic_order": "antiferromagnetic", "kind_of_order_is_decided_in_this_method": true, "net_moment_μB_per_formula_unit": 0.0, "formation_energy_with_spin_orbit_eV_per_atom": 0.014, "band_gap_with_spin_orbit_eV": 0.0, "states_at_fermi_level_with_spin_orbit_per_eV_per_atom": 0.49, "dimensions_of_bonding": 3, "is_polar": true, "nearest_neighbours_Å": {"Mn–Fe": 2.72, "Mn–Mn": 2.72, "Mn–Sn": 2.75}, "neighbours": {"Mn1": "4 Mn (2 at 2.72 and 2 at 2.85 Å), 4 Sn (2 at 2.75 and 2 at 2.82 Å) and 4 Fe at 2.81 Å [cuboctahedron]", "Mn2": "4 Mn (2 at 2.72 and 2 at 2.85 Å), 4 Fe (2 at 2.72 and 2 at 2.85 Å) and 4 Sn at 2.81 Å [cuboctahedron]", "Fe": "8 Mn (2 at 2.72, 4 at 2.81 and 2 at 2.85 Å) and 4 Sn (2 at 2.77 and 2 at 2.80 Å) [cuboctahedron]", "Sn": "8 Mn (2 at 2.75, 4 at 2.81 and 2 at 2.82 Å) and 4 Fe (2 at 2.77 and 2 at 2.80 Å) [cuboctahedron]"}, "shortest_distances_of_other_pairs_Å": {"Fe–Fe": 3.84, "Sn–Sn": 3.84}, "lowest_mixture_of_other_formulas": [{"formula": "Mn3Sn2", "space_group": "Pnma", "share_of_atoms": 0.417, "formation_energy_eV_per_atom": -0.062, "structure_is_from": "the Materials Project"}, {"formula": "Mn3Sn", "space_group": "Pm-3m", "share_of_atoms": 0.333, "formation_energy_eV_per_atom": -0.056, "structure_is_by_analogy": true}, {"formula": "Fe", "share_of_atoms": 0.25}], "energy_above_that_mixture_meV_per_atom": 58}, "measured": ["Measured on Mn2FeSn (alloy, P63/mmc): saturation moment per atom 1.045 μB (5 K, neutron powder diffraction)."], "notes_on_the_results": {"notes": ["The crystal's relaxation began in space group F-43m with 4 atoms in the primitive cell, and didn't keep that symmetry.", "The formation energy is relative to antiferromagnetic δ-Mn (lower in r²SCAN than its usual form), ferromagnetic bcc Fe and grey Sn.", "The Mn₃Sn in the mixture lies 17 meV per atom below a measured form, which is in space group P6_3/mmc (COD 1522909)."]}, "run_times": {"relaxation_and_ground_state": ["The learned potential PET-OMat, first guess at the structure, which DFT may not use (4 atoms): 9 s on 4 vCPUs (AMD EPYC).", "r²SCAN single point, 13 runs (spin-polarised): from 8 s (4 atoms, 6×6×6 k-mesh) to 40 s (8 atoms, 512 k-points, light settings) on 4 vCPUs (AMD EPYC), summing to 4.8 min.", "r²SCAN single point (8 atoms, 720 k-points, spin-polarised): 16 s on 16 vCPUs (AMD EPYC).", "r²SCAN relaxation (4 atoms, 9×9×9 k-mesh, spin-polarised, 8 steps): 1.8 min on 4 vCPUs (AMD EPYC).", "r²SCAN relaxation (4 atoms, 15×15×15 k-mesh, spin-polarised, 4 steps): 48 s on 16 vCPUs (AMD EPYC).", "r²SCAN single point, 3 runs (spin-polarised, light settings): from 12 s (4 atoms, 9×9×9 k-mesh) to 42 s (8 atoms, 512 k-points) on 4 vCPUs (AMD EPYC), summing to 76 s.", "r²SCAN relaxation, 5 runs (8 atoms, spin-polarised): from 12 s (392 k-points, 6 steps) to 41 s (720 k-points, 6 steps) on 16 vCPUs (AMD EPYC), summing to 1.8 min.", "r²SCAN single point with band energies (8 atoms, 720 k-points, bands at 296 k-points, spin-polarised): 28 s on 16 vCPUs (AMD EPYC).", "r²SCAN single point with density of states (8 atoms, 160 k-points, 1,280-point k-mesh for the density of states, spin-polarised): 15 s on 16 vCPUs (AMD EPYC).", "r²SCAN+SOC single point with density of states (8 atoms, 160 k-points, 1,280-point k-mesh for the density of states): 35 s on 16 vCPUs (AMD EPYC).", "Together these used 98 vCPU-minutes."]}}